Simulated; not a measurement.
{"formula": "CaCuGa2", "space_group": "R-3m", "property": "Bader charges", "method": {"name": "r²SCAN, with Bader's analysis of the density", "program": "our DFT code", "known_error": "In our tests on over 100 crystals, our DFT code's and VASP's mean charges of an element differed by 0.01 e in the median, and by about 0.3 e at most, in perchlorates, where our DFT code's match a calculation with all the electrons."}, "notes": ["A Bader charge is not an oxidation state: in a salt it's usually smaller, and in an alloy it also counts how the atoms share the space.", "Our own script averages the atoms' charges, and gives any maximum of the density on a bond between two like atoms of a non-metal or metalloid to those atoms.", "Electrons between the atoms, as in an electride, count as an atom's unless the density has a maximum there."], "caution": "The crystal's structure or ground state is in some doubt; see the notes after the results.", "values": {"mean_charges_e": {"Ca": 1.39, "Cu": -0.43, "Ga": -0.48}, "mean_basin_volumes_Å3": {"Ca": 15.2, "Cu": 17.6, "Ga": 23.5}}, "structure": {"cell": {"a": 4.139, "c": 16.134}, "sites": [["Ca", "3a", 0, 0, 0], ["Cu", "3b", 0, 0, 0.5], ["Ga", "6c", 0, 0, 0.2082]], "relaxed_in": "r²SCAN", "starting_structure": "a calculated one from the Alexandria database"}, "ground_state": {"method": "r²SCAN", "program": "our DFT code", "energy_above_hull_meV_per_atom": 62, "magnetic_order": "none"}, "notes_on_the_results": {"notes": ["The remaining notes are on the crystal's structure and ground state.", "Another structure of this formula, one built by analogy in space group Cmcm, lies 40 meV per atom below the crystal."]}, "run_times": {"this_property": ["Our DFT code, r²SCAN single point with Bader charges (4 atoms, 2,560 k-points): 26 s on 4 vCPUs (Intel Xeon)."]}}